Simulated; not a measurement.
{"formula": "CsIO3", "space_group": "Pmn2_1", "property": "relaxed structure and formation energy", "method": {"name": "r²SCAN", "program": "our DFT code", "known_error": "On oxides and halides in our tests, it missed measured formation enthalpies by 0.07 eV per atom and volumes by 1% on average. Its competing phases and elements may have used one too. Put on one zero, their energies agreed within 0.13 meV per atom in nine of ten, but about one magnetic run in fifty ended in another state."}, "notes": ["A learned potential took the relaxation's first steps, and DFT finished it. No distortion of lower symmetry was looked for, except any that an order of spins or orbitals brings, so the crystal may be unstable against one.", "The values with spin–orbit coupling rest on a further run, with no atom moved. All the others leave it out. In our tests on six compounds, our DFT code and VASP differed by 0.01 eV per atom on average in the coupling's effect on the formation energy.", "The hull is built from a list of measured and predicted phases of these elements, in the same method. Most of those were relaxed by a learned potential and then loosely by DFT, which in a few left the potential's cell as it was.", "A label such as O1 counts that element's sites, in the structure's order.", "The formation energy is relative to bcc Cs, solid I₂ and O₂ molecules.", "The gap in r²SCAN is typically 20 to 30% too narrow, by our tests."], "values": {"formation_energy_eV_per_atom": -1.02, "energy_above_hull_meV_per_atom": 0, "cohesive_energy_eV_per_atom": 3.11, "band_gap_eV": 3.43, "gap_is_direct": true, "least_direct_gap_eV": 3.43, "density_g_per_cm3": 4.96, "volume_Å3_per_atom": 20.61, "magnetic_order": "none", "formation_energy_with_spin_orbit_eV_per_atom": -1.008, "band_gap_with_spin_orbit_eV": 3.35, "least_direct_gap_with_spin_orbit_eV": 3.35, "dimensions_of_bonding": 3, "is_polar": true, "nearest_neighbours_Å": {"I–O": 1.81, "Cs–O": 3.23}, "neighbours": {"Cs": "12 O at 3.23 to 3.47 Å [distorted CsO₁₂ cuboctahedron]", "I": "3 O at 1.81 Å [IO₃ trigonal pyramid]", "O1": "1 I at 1.81 Å and 4 Cs (1 at 3.23, 2 at 3.35 and 1 at 3.47 Å)", "O2": "1 I at 1.81 Å and 4 Cs at 3.25 to 3.47 Å"}, "lowest_mixture_of_other_formulas": [{"formula": "Cs2I4O11", "space_group": "P2_1/c", "share_of_atoms": 0.51, "formation_energy_eV_per_atom": -0.713, "structure_is_from": "the Materials Project"}, {"formula": "Cs4I2O9", "space_group": "P6_3/mmc", "share_of_atoms": 0.45, "formation_energy_eV_per_atom": -1.115, "structure_is_by_analogy": true}, {"formula": "CsI", "space_group": "Pm-3m", "share_of_atoms": 0.04, "formation_energy_eV_per_atom": -1.78, "structure_is_from": "the Materials Project"}], "energy_above_that_mixture_meV_per_atom": -84}, "measured": ["Measured on CsIO3 (R3m): band gap 4.2 eV (powder).", "Measured on CsIO3 (cubic, Pm-3m): density 4.85 g/cm³.", "Measured on CsIO3 (monoclinic): density 4.85 g/cm³.", "Measured on CsIO3 (phase not stated): density 4.934 g/cm³ (293 K).", "Measured on CsIO3 (phase not stated): formation enthalpy -525.9 kJ/mol (298 K).", "Measured on CsIO3 (phase not stated): formation enthalpy -526.3 kJ/mol (298 K).", "Measured on CsIO3 (R3m): volume 20.37 Å³/atom (296 K, diffraction)."], "structure": {"cell": {"a": 6.644, "b": 4.676, "c": 6.636}, "sites": [["Cs", "2a", 0, 0.0041, 0], ["I", "2a", 0, 0.522, 0.4829], ["O", "2a", 0, 0.9066, 0.5185], ["O", "4b", 0.2095, 0.4865, 0.3095]], "relaxed_in": "r²SCAN", "before_relaxation": {"source": "a calculated one from the Materials Project", "space_group": "Pmn2_1", "cell": {"a": 6.615, "b": 4.669, "c": 6.602}, "sites": [["Cs", "2a", 0, 0.0043, 0], ["I", "2a", 0, 0.5214, 0.4829], ["O", "2a", 0, 0.9067, 0.5165], ["O", "4b", 0.21, 0.4856, 0.3085]]}}, "notes_on_the_results": {"notes": ["Another structure of this formula, in space group R3m, lies 1 meV per atom below the crystal, which counts as a tie, and has nearly the same volume.", "The relaxed crystal is itself among the listed phases, one from the Materials Project, and the Materials Project or the COD lists a sample in its space group.", "No moments survive from a start with parallel spins.", "The band gap is direct, at the zone-boundary point k = (0, 0.5, 0). Here k is in the reciprocal axes of the conventional cell."]}, "run_times": {"relaxation_and_ground_state": ["Our DFT code, r²SCAN single point, 3 runs (10 atoms): from 6 s (45 k-points) to 17 s (48 k-points, spin-polarised) on 4 vCPUs (AMD EPYC), summing to 38 s.", "Our DFT code, r²SCAN relaxation (10 atoms, 48 k-points, 5 steps): 18 s on 4 vCPUs (AMD EPYC).", "Our DFT code, r²SCAN single point with band energies, 2 runs (10 atoms, 48 k-points): 12 s (bands at 12 k-points) and 26 s (bands at 84 k-points) on 4 vCPUs (AMD EPYC).", "Our DFT code, r²SCAN+SOC single point with band energies (10 atoms, 45 k-points, bands at 11 k-points): 12 s on 16 vCPUs (AMD EPYC).", "Together these used 9.5 vCPU-minutes."]}}